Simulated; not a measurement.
{"formula": "Cs2CdGeCl6", "space_group": "Fm-3m", "property": "effective masses", "method": {"name": "r²SCAN+rVV10 without spin–orbit coupling or phonons, as the bare bands' conductivity masses, averaged over each edge's carriers at 300 K", "program": "The DFT code and BoltzTraP2 26.3.1", "known_error": "In our tests against HSE06 with spin–orbit coupling, r²SCAN's mean masses were 8% off for the electrons of 12 semiconductors and 13% off for the holes of nine, which were mostly too light."}, "notes": ["The distance to the next band is the least at one k-point, among the states within 0.1 eV of the edge.", "The remaining notes are on the crystal's structure and ground state.", "The gap of a halide in r²SCAN+rVV10 is typically 25 to 35% too narrow, by our tests."], "values": {"electron_mass_mₑ": 0.32, "electron_density_of_states_mass_mₑ": 0.8, "effective_density_of_conduction_states_at_300_K_per_cm3": 1.8e+19, "conduction_bottom_at": "L", "distance_to_the_next_conduction_band_eV": 2.52, "hole_mass_mₑ": 0.64, "hole_density_of_states_mass_mₑ": 2.2, "effective_density_of_valence_states_at_300_K_per_cm3": 8e+19, "valence_top_at": "X", "distance_to_the_next_valence_band_eV": 1.49}, "structure": {"cell": {"a": 10.47}, "sites": [["Cs", "8c", 0.25, 0.25, 0.25], ["Cd", "4a", 0, 0, 0], ["Ge", "4b", 0.5, 0.5, 0.5], ["Cl", "24e", 0.2495, 0, 0]], "relaxed_in": "r²SCAN+rVV10", "starting_structure": "a calculated one from the Open Quantum Materials Database"}, "ground_state": {"method": "r²SCAN+rVV10", "program": "dft", "energy_above_hull_meV_per_atom": 16, "magnetic_order": "none"}, "run_times": {"this_property": ["r²SCAN+rVV10 single point with band energies (10 atoms, 3×3×3 k-mesh, bands at 16 k-points): 10 s on 4 vCPUs (Intel Xeon).", "r²SCAN+rVV10 single point with band energies, 5 runs (10 atoms, 3×3×3 k-mesh): from 7 s (bands at 166 k-points) to 18 s (bands at 320 k-points) on 16 vCPUs (Intel Xeon), summing to 60 s.", "BoltzTraP2, band interpolation and Boltzmann transport (10 atoms, 2 bands, 423 irreducible k-points): 8 s on 4 vCPUs (AMD EPYC).", "Together these used 17 vCPU-minutes."]}}